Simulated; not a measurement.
{"material": "amorphous Nb₄₀Ta₃₀Ti₃₀ oxide", "family": "optical oxide films and glasses", "design": {"base": "Ti", "second": "Nb", "second_percent": 40, "third": "Ta", "third_percent": 30, "fourth": null, "fourth_percent": 0}, "nominal_atomic_percent": {"Nb": 11.94, "O": 70.15, "Ta": 8.96, "Ti": 8.96}, "method": "One cell of this glass, which learned potentials quenched from the melt and DFT then relaxed. One cell's values scatter about the glass's. Springs kept the hot anions from pairing. So fast a quench leaves more disorder than a real glass has, and the composition may really crystallise or unmix. VASP then calculated the cells in r²SCAN+rVV10 at one k-point, without spin. A cell counts as relaxed if no force is over 0.15 eV/Å. A learned potential proposes how the ions follow a strain or a field, and directions in which it slides are pinned. That can leave one cell's modulus a fifth too high. The moduli are Voigt's averages, an upper bound. Neighbours are counted within 1.32 times the cation's usual distance to its three nearest anions, and their means are over the cations. The mean bond length averages each kind of bond's median. The formation energy is from the elements' crystals and molecules, whose runs had their own cutoff and k-meshes, with no correction. The electrons' responses are plain r²SCAN's. The spectrum is of independent electrons on a finer mesh, with the empty bands raised by HSE06's shift. Tauc's line is fitted where α is 30,000 to 200,000 per cm, and no gap is given where it ends well below the cells' lowest transitions. The index is at 633 nm, from ε∞ in a finite field, with that spectrum's dispersion.", "check_against_measurements": {"summary": "Against measurements on dense films and bulk glasses of oxides and oxynitrides, this method's mean error, and its root-mean-square error in a change, were: density 1% low and 5% (45 cases); Young's modulus 18% low and 21% (29 cases); index 1% high and 3% (34 cases); dielectric constant κ 3% low and 37% (76 cases); Tauc gap 13% low and 23% (31 cases, and 1 with no value). Over amorphous materials of all sorts, they were 1% high and 2% for 50 bond lengths, and 1% high and 13% for 53 coordination numbers. No formation energy or thermal conductivity was compared.", "properties": {"density": {"bar": "met", "least_change_taken_as_resolved": "12%"}, "Young's modulus": {"bar": "missed, with an error in a change of 21% (23% among films), against a bar of 11% and 64% for predicting no change", "least_change_taken_as_resolved": "26%"}, "refractive index": {"bar": "missed, with an error in a change of 4.1% among films, against a bar of 3.5% and 19% for predicting no change", "least_change_taken_as_resolved": "7%"}, "dielectric constant κ": {"bar": "missed, with an error in a change of 37% (45% among films), against a bar of 15% and 90% for predicting no change", "least_change_taken_as_resolved": "57%"}, "Tauc gap": {"bar": "missed, with an error in a change of 23%, against a bar of 9% and 39% for predicting no change", "least_change_taken_as_resolved": "26%"}, "mean bond length": {"bar": "missed, with an error in a change of 2.7% among films, against a bar of 2% and 22% for predicting no change", "least_change_taken_as_resolved": "4%"}, "mean coordination number": {"bar": "missed, with an error in a change of 13% (15% among films), against a bar of 10% and 69% for predicting no change", "least_change_taken_as_resolved": "17%"}}}, "atoms_in_the_cell": {"Nb": 13, "O": 73, "Ta": 9, "Ti": 9}, "density_g_per_cm3": 5.4, "youngs_modulus_gpa": 88.456, "mean_coordination": 5.484, "mean_bond_length_angstrom": 1.947, "formation_energy_ev_per_atom": -3.016, "static_dielectric_constant": 22.092, "refractive_index": 2.24, "tauc_gap_ev": 4.215, "bulk_modulus_gpa": 66.615, "shear_modulus_gpa": 34.589, "electronic_dielectric_constant": 4.762, "hse06_gap_between_levels_at_gamma_ev": 4.173, "failures": [], "structure_from_the_learned_potential": {"cubic_cell_side_angstrom": 11.106, "positions_angstrom": {"Nb": [[2.229, 6.395, 0.024], [6.799, 6.337, 1.619], [2.027, 0.977, 6.428], [1.979, 10.606, 3.292], [7.754, 8.235, 5.926], [3.012, 4.247, 8.455], [6.882, 4.731, 7.023], [10.409, 9.243, 4.283], [10.907, 8.964, 0.982], [3.78, 7.298, 3.205], [8.11, 3.718, 10.536], [3.386, 7.111, 6.296], [7.899, 0.093, 0.426]], "O": [[0.351, 10.277, 2.57], [6.624, 0.836, 5.144], [2.603, 4.323, 0.298], [10.26, 0.78, 9.102], [8.677, 4.895, 6.289], [1.951, 0.278, 8.178], [0.846, 3.743, 4.492], [7.55, 11.105, 2.514], [5.559, 6.275, 0.172], [8.081, 9.815, 9.993], [1.796, 7.998, 6.6], [4.449, 7.896, 5.034], [7.429, 8.042, 1.642], [9.779, 6.727, 8.519], [3.199, 6.048, 1.834], [5.573, 9.035, 9.559], [5.972, 4.42, 5.4], [10.962, 9.234, 8.413], [8.194, 8.83, 7.785], [3.695, 7.903, 10.649], [7.329, 2.736, 3.396], [2.609, 8.72, 3.336], [5.718, 5.45, 8.293], [1.565, 1.1, 4.456], [10.014, 3.442, 10.402], [10.332, 3.147, 7.681], [4.322, 7.527, 7.81], [6.624, 0.601, 9.841], [5.554, 6.406, 3.152], [3.577, 5.657, 9.565], [7.24, 7.109, 9.608], [0.918, 10.269, 10.932], [0.418, 3.422, 1.74], [5.564, 4.251, 1.944], [2.533, 2.784, 6.522], [4.813, 8.502, 1.91], [9.524, 10.487, 0.835], [7.321, 8.681, 4.148], [0.289, 5.759, 6.948], [1.703, 1.229, 2.145], [8.11, 0.385, 7.648], [8.201, 1.914, 0.387], [7.805, 5.393, 3.066], [10.222, 8.23, 2.675], [3.944, 2.238, 0.999], [0.056, 0.655, 6.496], [1.34, 4.073, 9.013], [3.183, 5.156, 6.76], [6.44, 2.858, 7.479], [1.365, 7.842, 0.924], [1.518, 7.126, 9.292], [5.15, 10.268, 3.875], [8.008, 5.156, 0.52], [3.354, 3.609, 3.513], [8.87, 2.057, 5.689], [9.871, 7.996, 10.943], [3.863, 2.63, 8.977], [3.806, 11.012, 10.376], [6.328, 3.171, 10.151], [3.486, 0.023, 5.77], [8.233, 4.45, 8.743], [6.296, 9.504, 6.535], [6.951, 6.716, 6.327], [6.087, 10.281, 0.81], [9.687, 8.053, 5.632], [0.531, 5.605, 11.072], [0.953, 9.759, 4.9], [5.37, 0.345, 7.713], [1.417, 1.892, 10.607], [9.987, 1.731, 3.26], [9.212, 10.599, 4.579], [3.158, 10.458, 1.615], [2.783, 6.047, 4.524]], "Ta": [[2.733, 0.942, 0.486], [6.36, 9.518, 2.673], [6.895, 10.261, 8.421], [0.65, 3.658, 11.017], [5.618, 1.943, 8.849], [8.272, 1.286, 4.099], [9.721, 1.432, 7.313], [0.441, 7.459, 7.905], [5.261, 7.042, 9.519]], "Ti": [[0.531, 2.355, 3.238], [6.506, 4.34, 3.607], [3.806, 3.966, 1.753], [5.359, 10.868, 5.663], [2.466, 4.217, 4.986], [0.524, 10.765, 9.226], [8.722, 8.015, 9.459], [9.881, 4.922, 7.589], [4.438, 9.521, 0.144]]}}, "structure_relaxed_by_dft": {"cubic_cell_side_angstrom": 11.09, "positions_angstrom": {"Nb": [[2.188, 6.456, 0.062], [6.842, 6.242, 1.627], [2.073, 1.013, 6.381], [1.948, 10.738, 3.167], [7.661, 8.008, 5.908], [2.995, 4.251, 8.454], [6.743, 4.55, 7.128], [10.217, 9.088, 4.372], [10.921, 9.006, 0.848], [3.839, 7.522, 3.238], [8.028, 3.548, 10.538], [3.305, 7.181, 6.355], [7.911, 11.089, 0.361]], "O": [[0.553, 10.485, 2.154], [6.591, 0.859, 5.012], [2.534, 4.45, 0.499], [10.237, 0.728, 9.073], [8.539, 4.809, 6.321], [2.082, 0.251, 8.1], [0.757, 3.824, 4.551], [7.681, 10.908, 2.519], [5.451, 6.187, 0.286], [8.103, 9.664, 9.936], [1.665, 7.995, 6.609], [4.307, 8.085, 5.135], [7.503, 7.951, 1.435], [9.701, 6.533, 8.562], [3.27, 6.218, 1.92], [5.568, 9.015, 9.558], [5.966, 4.166, 5.41], [10.749, 9.12, 8.253], [8.036, 8.54, 7.796], [3.64, 7.963, 10.598], [7.466, 2.665, 3.185], [2.704, 8.948, 3.226], [5.603, 5.387, 8.349], [1.394, 1.1, 4.493], [9.972, 3.414, 10.352], [10.314, 3.033, 7.623], [4.267, 7.527, 7.875], [6.803, 0.524, 9.738], [5.748, 7.224, 3.163], [3.508, 5.652, 9.625], [7.157, 6.968, 9.727], [0.843, 10.031, 10.579], [0.308, 3.454, 1.757], [5.55, 4.672, 2.42], [2.508, 2.838, 6.548], [4.72, 8.644, 1.683], [9.569, 10.445, 0.731], [7.655, 8.632, 4.12], [0.226, 5.64, 6.913], [2.047, 1.502, 2.27], [8.167, 0.178, 7.524], [8.221, 1.828, 0.41], [7.791, 5.547, 3.218], [10.222, 8.42, 2.635], [4.233, 2.597, 1.151], [0.12, 0.452, 6.595], [1.33, 4.086, 9.049], [3.156, 5.212, 6.756], [6.128, 2.766, 7.614], [1.394, 7.855, 1.011], [1.422, 7.105, 9.288], [5.307, 10.065, 3.844], [7.925, 4.97, 0.597], [3.201, 3.727, 3.554], [8.842, 2.004, 5.635], [9.887, 7.895, 10.906], [3.755, 2.686, 9.135], [4.209, 0.401, 10.328], [6.256, 2.98, 10.209], [3.526, 0.144, 5.588], [8.105, 4.226, 8.712], [6.35, 9.436, 6.416], [6.71, 6.539, 6.245], [6.142, 10.273, 0.82], [9.653, 7.872, 5.767], [0.47, 5.641, 11.08], [0.823, 9.691, 4.619], [5.373, 0.215, 7.684], [1.522, 1.988, 10.744], [10.043, 1.682, 3.238], [9.239, 10.613, 4.726], [3.181, 10.635, 1.33], [2.788, 6.183, 4.531]], "Ta": [[3.034, 1.319, 0.528], [6.456, 9.258, 2.604], [6.908, 10.118, 8.342], [0.586, 3.717, 11.022], [5.412, 1.688, 9.01], [8.337, 1.16, 4.003], [9.703, 1.307, 7.221], [0.315, 7.354, 7.883], [5.185, 6.997, 9.586]], "Ti": [[0.559, 2.462, 3.271], [6.754, 4.195, 3.76], [3.799, 4.248, 1.913], [5.391, 10.829, 5.563], [2.374, 4.373, 5.036], [0.484, 10.655, 8.935], [8.656, 7.856, 9.502], [9.809, 4.785, 7.563], [4.438, 9.617, 0.109]]}}, "run_times": ["melt and quench on the learned potential PET-MAD-S 1.6 (with VASP's single points, to correct its pressure), 6 runs (97 to 104 atoms): 5,485 to 7,950 s each on 4 vCPUs (AMD EPYC).", "r²SCAN+rVV10 relaxation in VASP, 6 runs (97 to 104 atoms): 527 to 4,444 s each on 16 vCPUs (AMD EPYC, Intel Xeon).", "r²SCAN response to a field in VASP, 4 runs (97 to 104 atoms): 2,332 to 4,126 s each on 16 vCPUs (AMD EPYC).", "r²SCAN+rVV10 force constants in VASP, 4 runs (97 to 104 atoms): 652 to 984 s each on 16 vCPUs (AMD EPYC, Intel Xeon).", "r²SCAN+rVV10 elastic constants in VASP, 6 runs (97 to 104 atoms): 1,069 to 1,908 s each on 16 vCPUs (AMD EPYC, Intel Xeon).", "HSE06 levels in VASP, 4 runs (97 to 104 atoms): 215 to 419 s each on 16 vCPUs (AMD EPYC, Intel Xeon).", "r²SCAN optical spectrum in VASP, 4 runs (97 to 104 atoms): 620 to 674 s each on 16 vCPUs (AMD EPYC, Intel Xeon).", "r²SCAN response to a field in VASP (again, by damped steps, as the Born charges had missed their sum rule) (104 atoms): 5,917 s on 16 vCPUs (AMD EPYC)."]}